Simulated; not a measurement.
{"formula": "ScIn2CrS6", "space_group": "R3", "property": "infrared spectrum", "method": {"name": "r²SCAN, from the harmonic vibrations at Γ and the Born charges, with those charges from Berry phases, and with the electronic permittivity in PBEsol+U (U = 2.8 eV on Cr)", "program": "dft", "known_error": "In our tests of r²SCAN on 200 measured infrared and Raman lines of 41 crystals, half of the frequencies were within 1.6% and nine in ten within 7%, soft ones worst, but no intensity was compared with a measurement; none of those tests was on a magnet."}, "notes": ["By symmetry, the optical modes are 9A + 9E, seen in both Raman and infrared spectra.", "Only a few kinds of bond are examined in naming a mode's motion, so it may also stretch others.", "The magnetic order has less symmetry than the atoms, and the modes are averaged over its domains, so any splitting that it causes is left out.", "The lines are at their harmonic, transverse frequencies. Stability away from Γ wasn't calculated. Intensities are areas, averaged over directions and for a mole of the formula as it's written. A relative one has the largest as 100. Brackets give the direction of the field that is absorbed. Only the main shares of the kinetic energy are given.", "The remaining notes are on the crystal's structure and ground state.", "r²SCAN can choose the wrong magnetic order, or give one to a crystal that really has none."], "caution": "Some of these results are doubtful; see the notes after them.", "structure": {"cell": {"a": 6.423, "c": 17.28}, "sites": [["Sc", "3a", 0, 0, 0], ["In", "3a", 0, 0, 0.2007], ["In", "3a", 0, 0, 0.7067], ["Cr", "3a", 0, 0, 0.5037], ["S", "9b", 0.0037, 0.6345, 0.7622], ["S", "9b", 0.0156, 0.3033, 0.5916]], "relaxed_in": "r²SCAN", "starting_structure": "a calculated one from the Alexandria database"}, "values": {"infrared_active_lines": 18, "strongest_line_cm-1": 290, "its_intensity_km_per_mol": 1856, "total_intensity_km_per_mol": 6336, "highest_polar_longitudinal_frequency_cm-1": 361, "lines": [{"frequency_cm-1": 85, "symmetry": "A (∥ c)", "relative_intensity": 0, "raman_active": true, "kinetic_energy": "In 79%"}, {"frequency_cm-1": 101, "symmetry": "E (⊥ c)", "relative_intensity": 2, "raman_active": true, "kinetic_energy": "In 83%"}, {"frequency_cm-1": 107, "symmetry": "A (∥ c)", "relative_intensity": 10, "raman_active": true, "kinetic_energy": "In 53%, S 24%, Cr 16%"}, {"frequency_cm-1": 136, "symmetry": "E (⊥ c)", "relative_intensity": 7, "raman_active": true, "kinetic_energy": "S 33%, In 33%, Sc 21%"}, {"frequency_cm-1": 153, "symmetry": "E (⊥ c)", "relative_intensity": 8, "raman_active": true, "kinetic_energy": "S 83%", "motion": "stretches In–S"}, {"frequency_cm-1": 176, "symmetry": "A (∥ c)", "relative_intensity": 33, "raman_active": true, "kinetic_energy": "S 63%, Sc 26%"}, {"frequency_cm-1": 180, "symmetry": "E (⊥ c)", "relative_intensity": 13, "raman_active": true, "kinetic_energy": "S 85%"}, {"frequency_cm-1": 219, "symmetry": "A (∥ c)", "relative_intensity": 1, "raman_active": true, "kinetic_energy": "S 88%"}, {"frequency_cm-1": 232, "symmetry": "E (⊥ c)", "relative_intensity": 33, "raman_active": true, "kinetic_energy": "Sc 38%, Cr 27%, S 23%"}, {"frequency_cm-1": 253, "symmetry": "A (∥ c)", "relative_intensity": 19, "raman_active": true, "kinetic_energy": "S 40%, Sc 33%, Cr 22%"}, {"frequency_cm-1": 260, "symmetry": "E (⊥ c)", "relative_intensity": 4, "raman_active": true, "kinetic_energy": "S 88%"}, {"frequency_cm-1": 272, "symmetry": "A (∥ c)", "relative_intensity": 36, "raman_active": true, "kinetic_energy": "S 68%, Cr 27%", "motion": "stretches In–S and Cr–S"}, {"frequency_cm-1": 290, "symmetry": "E (⊥ c)", "relative_intensity": 100, "raman_active": true, "kinetic_energy": "S 62%, Cr 32%", "motion": "stretches Cr–S and In–S"}, {"frequency_cm-1": 298, "symmetry": "E (⊥ c)", "relative_intensity": 37, "raman_active": true, "kinetic_energy": "S 90%"}, {"frequency_cm-1": 300, "symmetry": "A (∥ c)", "relative_intensity": 26, "raman_active": true, "kinetic_energy": "S 81%", "motion": "stretches Cr–S"}, {"frequency_cm-1": 313, "symmetry": "A (∥ c)", "relative_intensity": 0, "raman_active": true, "kinetic_energy": "S 91%", "motion": "stretches In–S"}, {"frequency_cm-1": 337, "symmetry": "E (⊥ c)", "relative_intensity": 12, "raman_active": true, "kinetic_energy": "S 90%", "motion": "stretches In–S"}, {"frequency_cm-1": 346, "symmetry": "A (∥ c)", "relative_intensity": 0, "raman_active": true, "kinetic_energy": "S 100%"}]}, "ground_state": {"method": "r²SCAN", "program": "dft", "energy_above_hull_meV_per_atom": 54, "magnetic_order": "antiferromagnetic"}, "notes_on_the_results": {"notes": ["Those differ slightly, which adds to the error of any difference between the runs, and can by itself fail a check.", "HSE06 gave no electronic permittivity. The response to a field didn't converge with the k-points of our usual mesh, and no finer one was run. So PBEsol stood in for HSE06, with a U of 2.8 eV on Cr. In our tests PBEsol+U's value was 8 to 34% above HSE06's in seven magnets, and 81% in one with a narrow gap, so it doesn't compare well with another crystal's in HSE06.", "The Born charges, as means over directions and each element's atoms, are 4.61 for Sc, 3.72 for In, 2.80 for Cr and −2.48 for S. A line's dipole needn't follow from the mean Born charges, since their principal values run from −3.63 to −1.41 for S.", "The remaining notes are on the crystal's structure and ground state.", "Without a U, the gap in r²SCAN of a compound with moments on an open d shell can be several times too narrow."]}, "run_times": {"this_property": ["r²SCAN finite-difference Γ-point phonons with their ground state (20 atoms, 36 k-points, spin-polarised): 18 min on 16 vCPUs (Intel Xeon).", "r²SCAN single point with Berry-phase polarisation, 61 runs (20 atoms, 75 k-points, spin-polarised): 24 to 91 s each on 16 vCPUs, summing to 61 min.", "HSE06 single point (20 atoms, 12 k-points, spin-polarised): 45 s on 16 vCPUs (Intel Xeon).", "HSE06 DFPT permittivity and Born charges with their ground state (20 atoms, 12 k-points, spin-polarised): 61 min on 32 vCPUs (Intel Xeon).", "PBEsol+U single point (20 atoms, 24 k-points, spin-polarised): 27 s on 4 vCPUs (Intel Xeon).", "PBEsol+U single point (20 atoms, 96 k-points, spin-polarised): 36 s on 16 vCPUs (Intel Xeon).", "PBEsol+U single point with band energies, 4 runs (20 atoms, 96 k-points, spin-polarised): from 24 s (bands at 17 k-points) to 88 s (bands at 120 k-points) on 16 vCPUs (Intel Xeon), summing to 3.7 min.", "PBEsol+U DFPT permittivity and Born charges with their ground state (20 atoms, 12 k-points, spin-polarised): 1.7 min on 16 vCPUs (Intel Xeon).", "PBEsol+U DFPT permittivity and Born charges with their ground state (20 atoms, 60 k-points, further k-points of its own for the field's response, spin-polarised): 5.0 min on 16 vCPUs (Intel Xeon).", "Together these used 56 vCPU-hours."]}}